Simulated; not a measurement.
{"formula": "AgAuZn5", "space_group": "P4/mmm", "property": "optical response and colour of a metal", "method": {"name": "r²SCAN", "program": "dft", "known_error": "In our tests on 21 metals, its reflectance near 633 nm missed the measured one by 4 percentage points in the median, but by 19 to 28 in copper, TiN and AuAl₂, and in an earlier test by 38 in VN."}, "notes": ["The spectrum is that of independent particles, without local fields or spin–orbit coupling. The free electrons' damping isn't calculated, but taken as 0.1 eV. The transitions between bands are smeared by 0.1 eV, and their lifetimes, which would smooth peaks and dips, are left out.", "A reflectance is a flat surface's at normal incidence, and the colour is that of its mirror reflection in daylight. They and ε are means over polarisations. The film is free-standing and has that mean ε, and the sunlight is AM1.5G. The sphere is far smaller than the wavelength, and a value for a range is a mean over photon energy. The dip is the lowest clear local minimum from 390 to 750 nm, and its place is only rough.", "The lowest plasmon is taken as the first energy at which ε₁ rises through zero with an ε₂ under 2, or under 5 if that zero is sharp. The strongest peak of energy loss can lie far higher. Over 8 eV ε₁ often grazes zero, so the plasmon can be many eV wide, and another zero could have counted. Its energy hasn't been tested against measurement."], "structure": {"cell": {"a": 3.878, "c": 7.504}, "sites": [["Ag", "1a", 0, 0, 0], ["Au", "1d", 0.5, 0.5, 0.5], ["Zn", "1c", 0.5, 0.5, 0], ["Zn", "4i", 0, 0.5, 0.2661]], "relaxed_in": "r²SCAN", "starting_structure": "a calculated one from the Alexandria database"}, "values": {"unscreened_plasma_energy_of_free_electrons_eV": 8.46, "least_unscreened_plasma_energy_over_polarisations_eV": 8.12, "polarisation_of_plasmon_and_onset": "none, as they are those of the mean ε", "lowest_plasmon_eV": 10.89, "interband_onset_eV": null, "reflectance_percent": {"450 nm": 79, "550 nm": 83, "633 nm": 81, "650 nm": 80}, "permittivity_at_633_nm": {"ε1": -28, "ε2": 21}, "dip_in_reflectance": {"wavelength_nm": 690, "reflectance_percent": 79}, "interband_ε2": {"0.5 eV": 34, "0.75 eV": 45, "1 eV": 49, "1.25 eV": 30, "1.5 eV": 25, "2 eV": 18, "3 eV": 7.2, "5 eV": 2.5}, "plasmonic_quality_−ε1/ε2_at_633_nm": 1.3, "colour_CIELAB": {"L*": 92, "a*": -1, "b*": 3, "C*": 3}, "sunlight_absorbed_by_an_opaque_piece_percent": 17, "daylight_through_a_10_nm_film_percent": 20, "width_of_hyperbolic_range_eV": 0.0, "absorption_of_a_small_sphere_in_water_um2_per_um3": {"400 to 700 nm": 9.6, "700 to 1350 nm": 2.0}, "mean_interband_ε2_from_800_to_2500_nm": 37}, "ground_state": {"method": "r²SCAN", "program": "dft", "energy_above_hull_meV_per_atom": 68, "magnetic_order": "none"}, "notes_on_the_results": {"notes": ["The free electrons' plasma energy is 8.46 eV (8.6 across c and 8.1 along c). With the transitions between bands, the lowest plasmon lies at 10.89 eV, where the mean ε₁ rises through zero and ε₂, with the free electrons' part, is 1.4.", "Up to 8 eV, the mean ε₂ of the transitions between bands has local peaks of 50 at 0.9 eV and 3.0 at 5.5 eV. It is already over 1 at 0.3 eV, the lowest energy that is looked at, so no onset is given. A clear window, in which it stays under 1 just above the plasmon, is looked for only where the plasmon lies under 5 eV.", "At 633 nm, depending on the polarisation, it reflects 82% across c and 79% along c, a contrast of 3 points.", "Between 0.5 and 5 eV, a small sphere of it in water absorbs with its most prominent peak at 4.76 eV, where its cross-section for each volume is 215 μm² per μm³ and ε is −3.3 + 2.0i for the polarisation that absorbs most. The sphere's plasmon needs ε₁ near −3.5 and a small ε₂."]}, "run_times": {"this_property": ["r²SCAN single point with independent-particle optics (7 atoms, 512 k-points, 87 bands, k·p interpolation between the k-points): 2.1 min on 4 vCPUs (Intel Xeon)."]}}